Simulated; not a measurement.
{"formula": "YZrMn17", "space_group": "P1", "property": "Bader charges", "method": {"name": "r²SCAN, with Bader's analysis of the density", "program": "our DFT code", "known_error": "In our tests on over 100 crystals, our DFT code's and VASP's mean charges of an element differed by 0.01 e in the median, and by about 0.3 e at most, in perchlorates, where our DFT code's match a calculation with all the electrons."}, "notes": ["Sites are numbered by element in the order of the structure's list, and are given only where an element's atoms differ by 0.05 e or more.", "A Bader charge is not an oxidation state: in a salt it's usually smaller, and in an alloy it also counts how the atoms share the space.", "Our own script averages the atoms' charges, and gives any maximum of the density on a bond between two like atoms of a non-metal or metalloid to those atoms.", "Electrons between the atoms, as in an electride, count as an atom's unless the density has a maximum there.", "The remaining notes are on the crystal's structure and ground state.", "r²SCAN can give a metal moments that are too large, or that the real one lacks, and can choose the wrong order.", "r²SCAN's large moments on Mn made several metals' volumes over 5% too large in our tests."], "caution": "The crystal's structure or ground state is in some doubt; see the notes after the results.", "structure": {"cell": {"a": 6.702, "b": 6.771, "c": 6.794, "alpha": 82.1, "beta": 82.6, "gamma": 83.23}, "sites": [["Y", "1a", 0, 0, 0], ["Zr", "1a", 0.6759, 0.6584, 0.6818], ["Mn", "1a", 0.0489, 0.6455, 0.3342], ["Mn", "1a", 0.0595, 0.3493, 0.6256], ["Mn", "1a", 0.1926, 0.6948, 0.687], ["Mn", "1a", 0.2428, 0.2339, 0.2562], ["Mn", "1a", 0.328, 0.3402, 0.8558], ["Mn", "1a", 0.3363, 0.8449, 0.3399], ["Mn", "1a", 0.352, 0.6275, 0.0408], ["Mn", "1a", 0.3584, 0.0403, 0.6408], ["Mn", "1a", 0.4305, 0.4479, 0.4439], ["Mn", "1a", 0.494, 0.9774, 0.9983], ["Mn", "1a", 0.64, 0.0414, 0.3484], ["Mn", "1a", 0.6405, 0.3316, 0.0496], ["Mn", "1a", 0.6773, 0.213, 0.6888], ["Mn", "1a", 0.6888, 0.6798, 0.2171], ["Mn", "1a", 0.8444, 0.3375, 0.3495], ["Mn", "1a", 0.9775, 0.9814, 0.5206], ["Mn", "1a", 0.9859, 0.4944, 0.9924]], "relaxed_in": "r²SCAN", "starting_structure": "a calculated one from the Alexandria database"}, "values": {"mean_charges_e": {"Y": 1.65, "Zr": 1.39, "Mn": -0.18}, "charges_of_unlike_sites_e": {"Mn1": -0.18, "Mn2": -0.22, "Mn3": -0.24, "Mn4": 0.1, "Mn5": -0.32, "Mn6": -0.3, "Mn7": -0.13, "Mn8": -0.15, "Mn9": 0.02, "Mn10": -0.15, "Mn11": -0.17, "Mn12": -0.16, "Mn13": -0.26, "Mn14": -0.24, "Mn15": -0.28, "Mn16": -0.19, "Mn17": -0.18}, "mean_basin_volumes_Å3": {"Y": 16.1, "Zr": 17.2, "Mn": 15.8}}, "ground_state": {"method": "r²SCAN", "program": "our DFT code", "energy_above_hull_meV_per_atom": 54, "magnetic_order": "antiferromagnetic"}, "notes_on_the_results": {"notes": ["The remaining notes are on the crystal's structure and ground state.", "The crystal's relaxation began in space group R3m with 19 atoms in the primitive cell, and didn't keep that symmetry.", "A non-collinear magnetic order, of which none was calculated, is likely to be lower."]}, "run_times": {"this_property": ["Our DFT code, r²SCAN single point with Bader charges (38 atoms, 160 k-points, spin-polarised): 35 min on 16 vCPUs (AMD EPYC)."]}}